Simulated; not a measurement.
{"formula": "ZnV2O2F8", "space_group": "P-1", "property": "one free layer's structure and bands, and the energy to peel it off the crystal", "method": {"name": "r²SCAN+rVV10, with HSE06 for the gap that is marked so", "program": "dft", "known_error": "In our tests its exfoliation energies lay within the wide scatter of measurements for three crystals and 35% under the one measurement for a fourth, the gaps of 11 monolayers were on average a fifth narrower than tunnelling spectra give on a substrate (which itself narrows them), and the ionisation energies of three dichalcogenides were within 0.15 eV of the usual values on a substrate, so that with the narrow gaps their affinities came out 0.4 to 0.6 eV too large, while wide-gap BN's ionisation energy was 1.5 eV too small. Those tests were all without HSE06."}, "notes": ["Here k is in the reciprocal vectors of the layer's cell.", "The layer's values leave out spin–orbit coupling.", "The shortest contact between the crystal's layers is O–F.", "The layer was relaxed with about 14 Å of vacuum between its images, keeping its symmetry, and wasn't tested for distortions or unstable vibrations. Its cell is converged to about 0.3% by its stress, with any steps made between relaxations in fixed cells.", "The space group and the ground state are the bulk crystal's, as are the sizes of the errors in the later notes, though their warnings about the method hold for the layer too.", "The remaining notes are on the crystal's structure and ground state.", "In our tests on thirteen oxides of pentavalent V, the gap in r²SCAN was from 13% narrower than the measured one to 30% wider, and more often wider."], "caution": "Some of these results are doubtful; see the notes after them.", "values": {"exfoliation_energy_meV_per_Å2": 11.3, "exfoliation_energy_meV_per_atom": 23, "layer_band_gap_eV": 3.58, "layer_gap_is_direct": null, "layer_least_direct_gap_eV": 3.6, "layer_least_direct_gap_at": "Γ", "layer_band_gap_hse06_eV": 5.4, "layer_ionisation_energy_eV": 10.0, "layer_electron_affinity_eV": 6.42, "layer_magnetic_order": "none", "layer_thickness_between_outermost_nuclei_Å": 6.05, "layer_strain_when_freed_percent": {"least": -0.1, "greatest": 0.8}, "layer_spacing_in_the_crystal_Å": 6.49, "shortest_contact_between_layers_Å": 2.89}, "structure": {"free_layer": {"layer_group_in_its_standard_setting": "p-1", "cell": {"a": 5.222, "b": 5.35, "gamma": 105.3}, "columns": ["element", "x", "y", "height_Å"], "atoms": [["Zn", 0.0, 0.0, 0.0], ["V", 0.4029, 0.5966, -1.487], ["V", 0.5971, 0.4034, 1.487], ["O", 0.4349, 0.5919, -3.025], ["O", 0.5651, 0.4081, 3.025], ["F", 0.1627, 0.7889, -1.254], ["F", 0.1274, 0.3059, -1.222], ["F", 0.6616, 0.8928, -1.046], ["F", 0.625, 0.4148, -0.886], ["F", 0.375, 0.5852, 0.886], ["F", 0.3384, 0.1072, 1.046], ["F", 0.8726, 0.6941, 1.222], ["F", 0.8373, 0.2111, 1.254]], "relaxed_in": "r²SCAN+rVV10"}, "bulk_crystal": {"cell": {"a": 5.179, "b": 5.351, "c": 6.692, "alpha": 78.01, "beta": 80.04, "gamma": 74.88}, "sites": [["Zn", "1a", 0, 0, 0], ["V", "2i", 0.3657, 0.3536, 0.2285], ["O", "2i", 0.3658, 0.301, 0.4651], ["F", "2i", 0.1, 0.6567, 0.1935], ["F", "2i", 0.1221, 0.1752, 0.195], ["F", "2i", 0.3702, 0.9283, 0.8461], ["F", "2i", 0.3895, 0.4503, 0.8652]], "relaxed_in": "r²SCAN+rVV10", "starting_structure": "a guess, made by putting other elements into another crystal's structure, and relaxing or resizing it with learned potentials"}}, "ground_state": {"method": "r²SCAN+rVV10", "program": "dft", "energy_above_hull_meV_per_atom": 0, "magnetic_order": "none"}, "notes_on_the_results": {"notes": ["The layer's gap comes out indirect, with its valence top at k = (0.5, −0.5) and its conduction bottom at Γ, but by under 0.1 eV, too little for the method to settle.", "In HSE06, by the DFT code, at the same positions and without spin–orbit coupling, the layer's gap is 5.40 eV, direct or nearly so. The crystal's gap in HSE06 is 5.35 eV.", "The remaining notes are on the crystal's structure and ground state.", "The crystal's relaxation moved far from the starting structure."]}, "run_times": {"this_property": ["r²SCAN+rVV10 single point, 6 runs (13 atoms, 5×5×5 k-mesh): 6 to 9 s each on 16 vCPUs (AMD EPYC), summing to 41 s.", "r²SCAN+rVV10 single point, 2 runs (13 atoms, 25 k-points, cell with vacuum): 17 to 18 s each on 4 vCPUs (AMD EPYC).", "r²SCAN+rVV10 relaxation in a fixed cell, 5 runs (13 atoms, 25 k-points, cell with vacuum): from 9 s (5 steps) to 15 s (6 steps) on 16 vCPUs (AMD EPYC), summing to 55 s.", "r²SCAN+rVV10 single point with band energies, 2 runs (13 atoms, 25 k-points, cell with vacuum): 8 s (bands at 28 k-points) and 13 s (bands at 87 k-points) on 16 vCPUs (AMD EPYC).", "HSE06 single point with band energies (13 atoms, 16 k-points, bands at 3 k-points, cell with vacuum): 18 s on 32 vCPUs (AMD EPYC).", "HSE06 single point with band energies (13 atoms, 36 k-points, bands at 4 k-points): 17 s on 16 vCPUs (AMD EPYC).", "Together these used 48 vCPU-minutes."]}}